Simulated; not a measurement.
{"formula": "KCuO2", "space_group": "Cmcm", "property": "refractive index and optical absorption", "method": {"name": "r²SCAN by independent particles, moved to HSE06's gap, without excitons, local fields, phonons or spin–orbit coupling", "program": "dft"}, "notes": ["The onsets share the error of HSE06's gap. In our one test on a compound with trivalent Cu, Ag or Au, the mixed-valent AgO, HSE06's gap was a few tenths of an eV narrower than the measured one, though it often overstates other metals' gaps between d levels.", "Coordinates of k are in the reciprocal axes of the conventional cell.", "The remaining notes are on the crystal's structure and ground state.", "In our tests on oxides and fluorides of Cu or Ag that is beyond divalent, the gap in r²SCAN was typically 45 to 65% narrower than HSE06's, which may itself be too wide."], "caution": "Some of these results are doubtful; see the notes after them.", "structure": {"cell": {"a": 4.419, "b": 11.592, "c": 5.393}, "sites": [["K", "4c", 0, 0.1981, 0.25], ["Cu", "4c", 0, 0.4977, 0.25], ["O", "8f", 0, 0.3949, -0.0044]], "relaxed_in": "r²SCAN", "starting_structure": "a measured one from the Crystallography Open Database"}, "values": {"refractive_index_at_long_wavelengths": 1.87, "electronic_permittivity": 3.5, "refractive_index_at_589_nm": 1.95, "refractive_index_at_589_nm_by_polarisation": {"along a": 1.54, "along b": 1.97, "along c": 2.27}, "birefringence_at_long_wavelengths": 0.609, "birefringence_at_589_nm": 0.731, "abbe_number": 14, "onset_of_direct_absorption_at_1_per_μm_eV": 3.54, "onset_above_band_gap_eV": 0.56, "onset_of_direct_absorption_at_10_per_μm_eV": 4.33, "direct_absorption_at_589_nm_per_μm": 0, "efficiency_of_an_ideal_solar_cell_0.5_μm_thick_by_direct_absorption_percent": 0.9}, "ground_state": {"method": "r²SCAN", "program": "dft", "energy_above_hull_meV_per_atom": 0, "magnetic_order": "none"}, "notes_on_the_results": {"notes": ["The shift to HSE06's gap, of 1.68 eV, is probably set by d or f levels. It would then be false for the other transitions, and this spectrum far from the real one.", "Every transition is moved up by 1.68 eV, which makes the least direct gap 3.36 eV, as in HSE06. The band gap in HSE06 is 2.97 eV, and without phonons nothing is absorbed between the two.", "The transition across r²SCAN's least direct gap, at a point near k = (0, 1, 0.39), is forbidden or nearly so: its Kane energy 2|p|²/m is under 0.01 eV. The first transition at that point whose mean Kane energy is 1 eV or more lies 1.04 eV higher.", "Some polarisation reaches 1 per μm at 3.44 eV, and each has done so by 3.58 eV. But they don't all reach it at once until 4.51 eV. By axis, it is first reached at 3.44 eV along a, 3.52 eV along b and 3.57 eV along c.", "Up to 10 eV, the mean ε₂, smoothed, has peaks of 10 at 4.6 eV, 2.6 at 6.8 eV, 3.1 at 8.1 eV and 1.7 at 9.2 eV.", "Sunlight (AM1.5G) offers 2.0 mA/cm² above the band gap of 2.97 eV, of which a film 500 nm thick on a mirror, with no reflection at its front, absorbs 0.4 by direct transitions. With only the radiative loss of a perfect absorber with that gap, a film's efficiency would be 0.9%. With so indirect a gap a real film also absorbs with a phonon's help, as silicon does, and could be far more efficient. That is as uncertain as the absorption near the edge.", "The shift exceeds the gap that it corrects, so the strength of the absorption near the edge is uncertain.", "If this gap lies between the filled and the empty d levels of Cu, HSE06 may overstate it, since in pyrite it sets such levels over 1 eV farther apart than GW does (Zhang and Jiang, 2021, Front. Chem. 9, 747972). The onsets would then be too high, and the index too low.", "In hindsight, the test on AgO probably shows no error of HSE06's.", "The remaining notes are on the crystal's structure and ground state.", "Learned potentials relaxed some other structures of this formula and put them higher, and DFT didn't calculate them, so one may still be lower."], "on_the_method": {"known_error": "In our test on pyrite, in which so large a shift was set by d levels, this method put the edge of absorption over 1 eV too high."}}, "run_times": {"this_property": ["HSE06 single point with band energies (8 atoms, 135 k-points, bands at 9 k-points): 22 s on 16 vCPUs (Intel Xeon).", "r²SCAN single point with independent-particle optics, 2 runs (8 atoms, 120 k-points): 8 s (1 k-point for the optics, 13 empty bands) and 3.0 min (29 empty bands) on 4 vCPUs (AMD EPYC).", "Together these used 18 vCPU-minutes."]}}